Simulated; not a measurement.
{"formula": "Hg3CdH4", "space_group": "Immm", "property": "orbital make-up of the electronic states", "method": {"name": "r²SCAN+rVV10, with Löwdin's projections of the states", "program": "our DFT code", "known_error": "In our tests on 61 crystals, our DFT code and VASP agreed within 0.05 eV on a centre and 1 point on a share nine times in ten, but another choice of orbitals often changes a share by 10 to 60% of itself, and typically moves a centre by 0.1 eV, or by 0.3 for an early metal's d and 0.7 for a metal's p."}, "notes": ["Our DFT code projects the states on free atoms' orbitals, made orthogonal by Löwdin's method, and our own script averages over energy, so counts and shares are approximate.", "A shell's centre is the mean energy of the middle 80% of its filled states, over all its element's atoms, and its marks are the means around their 10% and 90% points. Its count includes its share of the bonds, so a formally empty shell has one too.", "In our tests against measurement (in arXiv:1505.05245 and arXiv:2007.11150), r²SCAN put the d states of Zn and Cd 1.6 to 3.2 eV too high.", "Energies are from the Fermi level, and states are counted down to −12 eV, or −17 for Hg 5d and Cd 4d. A shell may have gaps between its marks, so its centre is a mean and needn't be a level. Weight in a distant band can pull a mark far out, and the centre too.", "Densities of states are of both spins, and are converged to about 5%, except beside narrow peaks and in dips. Those at the Fermi level are averaged over about 0.1 eV, so beside a steep edge they take in its tail.", "These states are calculated without spin–orbit coupling, which would split Hg 5d."], "caution": "Some of these results are doubtful; see the notes after them.", "values": {"filled_shells": {"Hg 5d": {"electrons_per_atom": 10.0, "centre_eV": -7.16, "lower_mark_eV": -8.0, "upper_mark_eV": -6.7}, "Cd 4d": {"electrons_per_atom": 10.0, "centre_eV": -9.5, "lower_mark_eV": -9.9, "upper_mark_eV": -8.6}, "H 1s": {"electrons_per_atom": 1.0, "centre_eV": -7.36, "lower_mark_eV": -8.1, "upper_mark_eV": -6.7}}, "states_at_the_fermi_level_per_eV_per_atom": 0.17, "mean_states_per_eV_per_atom_in_ranges_from_the_fermi_level": {"−1.5 to 0 eV": 0.099, "−0.3 to 0 eV": 0.12, "0 to 0.3 eV": 0.22, "0 to 1.5 eV": 0.22}, "shares_at_the_fermi_level_percent": {"Hg 5d": 1, "the rest": 98}, "states_at_the_fermi_level_per_eV_per_atom_of_its_element": {"Hg 5d": 0.004, "Cd 4d": 0.003, "H 1s": 0.001}}, "structure": {"cell": {"a": 3.325, "b": 4.687, "c": 22.199}, "sites": [["Hg", "2a", 0, 0, 0], ["Hg", "4j", 0.5, 0, 0.1261], ["Cd", "2c", 0.5, 0.5, 0], ["H", "8m", 0.3878, 0, 0.2807]], "relaxed_in": "r²SCAN+rVV10", "starting_structure": "a calculated one from the Alexandria database"}, "ground_state": {"method": "r²SCAN+rVV10", "program": "our DFT code", "energy_above_hull_meV_per_atom": 145, "magnetic_order": "none"}, "notes_on_the_results": {"notes": ["Within 1.5 eV of the Fermi level the density of states, per eV and atom and averaged over about 0.1 eV, is highest (0.27) at +0.35 eV. Within 1.5 eV of the Fermi level it is lowest (0.052) at −0.35 eV.", "The rest of the states lies in shells that aren't named, such as most elements' outer s, or in no orbital, as between the atoms. At the Fermi level it is so large that the named shells are a poor description. Most metals' empty p shells aren't projected on, so their neighbours' counts and shares take in part of that weight."]}, "run_times": {"this_property": ["Our DFT code, r²SCAN+rVV10 single point with density of states (8 atoms, 11×11×11 k-mesh, 20×20×20 k-mesh for the density of states): 68 s on 16 vCPUs (Intel Xeon)."]}}